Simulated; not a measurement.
{"subject": "A step of wet etching: the Ge–N bond of Ge(OH)₃–NHGeH₃, attacked in water by HF₂⁻, with 3 further water molecules", "context": "The cluster is a free molecule that stands for one site of germanium oxynitride, with no lattice to hold it. The etchant is met in buffered and dilute HF. Clusters and etchants are crossed systematically, so this needn't be a workable etch, and one step's rate isn't a film's etch rate.", "cluster_smiles": "[OH][Ge:1]([OH])([OH])[NH:2][GeH3]", "etchant_smiles": "[F-:3].F", "numbered_atoms": "1 is the centre, 2 leaves it, and 3 or an atom like it attacks. Protons on N, O, S and halogens are free to move, so the names are of the starting forms.", "total_charge": -1, "method": {"search": "A learned potential (OrbMol-v2), with a correction for the solvent that we fitted to DFT, searched at random for the complexes, intermediates and saddles, with protons passing directly or by way of the other molecules. It kept only paths on which the named etchant breaks the named bond, though a water may bind the centre too, and which leave the cluster's other bonds whole. So an attack by another of the molecules, on another bond or on a capping group may be faster. Most of that search ran on a quicker network that we taught to copy the potential, which then refined the lowest. All structures are closed shells, so no path by way of radicals, or of the solid's own electrons and holes, was searched.", "structures_and_vibrations": "B3LYP-D4 in PySCF, in a C-PCM continuum of water with SMD's radii (but at least 2 Å for metals), then converged the lowest candidates, followed each saddle downhill to both its ends by relaxations in short steps, and gave the vibrations, by differences of its forces. Its basis is def2-SVP on H to F, and def2-TZVP on heavier atoms without the main groups' f functions, with diffuse functions on N, chalcogens and halogens. Every structure, vibration and energy here is from DFT or beyond. ", "energies": "Final energies are single points by PySCF, in the def2-TZVPD basis with density fitting, in SMD's continuum of water at 25 °C, with SMD18's radii for Br and I and at least 2 Å for each metal. Elements past Kr have def2's scalar-relativistic core potentials, and there is no other relativity, no spin–orbit coupling and no counterpoise correction. The second continuum is C-PCM, with 1.2 times the van der Waals radii (1.32 Å for H, and at least 2.4 Å for metals) and no surface tensions. The values in a vacuum are on the same structures. There most ions with two or more negative charges don't bind their last electrons, which only the basis holds in. CCSD(T) is a composite estimate of its basis limit in a vacuum, with ωB97M-V's solvation energy added: Hartree–Fock in quadruple zeta, MP2's correlation extrapolated from triple and quadruple zeta (both by PySCF), and Psi4's DLPNO-CCSD(T) less its local MP2 in triple zeta, with its normal cut-offs, but for a tight one on pairs and looser ones on triples. The bases are jun-cc-pV(n+d)Z for H, B to F and Al to Cl, cc-pwCVnZ for the d block, and aug-cc-pwCVnZ less its highest diffuse shell for the heavier p block, with core potentials from Cu on. The d block's outer cores and the heavier p block's d shells are correlated, and other cores are frozen. On 14 small reactions of ours, the local approximation was 0.014 eV (0.6% of their mean size) from canonical CCSD(T) on average, and at most 0.04 eV (3%), and bound every complex a little too weakly.", "charges_and_bond_orders": "Charges, Wiberg's bond orders (both in intrinsic atomic orbitals) and frontier levels are ωB97M-V's in SMD. Atoms are numbered by their lines in that point's own structure, and angles are in degrees.", "free_energies": "A free energy adds to each method's energy the zero-point and thermal terms of a rigid rotor and harmonic oscillator, with Grimme's free-rotor entropy for soft modes, at 1 mol/L. Each state is the lowest arrangement that was found for it, with no symmetry number or entropy of conformers, so values are for one bond. Changes of conformer and of hydrogen bonds, the moves of protons away from an intermediate's centre or within the reactants' and products' complexes, and a metal's uptake of water are all taken to be fast.", "barriers_and_rates": "The barrier is the largest rise in free energy along the path, from the separate reactants, their complex, or any intermediate that is reached before that rise's top. B3LYP-D4, with estimated thermal terms, judges which minima off the path are so reached. But where such a minimum seemed deep enough to raise the barrier, and its way in lay within about 30 kJ/mol of that top, ωB97M-V at 25 °C settles it for all methods. Every method's barrier is along the path that is lowest by ωB97M-V, which needn't be its own lowest. Rates are Eyring's, with no tunnelling or recrossing. The continuum is that of pure water at 25 °C at every temperature, which is a rough stand-in for a hot or concentrated bath, and its own entropy is counted in the energy. Bringing molecules together costs a gas's entropy here, so a barrier from the separate reactants probably grows too fast with temperature, by roughly 15 kJ/mol in 100 K, and these rates give no reliable activation energy."}, "known_errors": "These calculations missed their check against measurements, in every method. On 31 measured rates of molecules in water, ωB97M-V's barriers are 13 kJ/mol (17%) off on average, which is over a hundredfold in rate. It orders 49 of 53 clearly different pairs of molecules' rates rightly, but its differences are about as far off as the measured ones are large. Against 19 etch rates of Si, Ge and their compounds, each taken as one site's barrier, it's 27 kJ/mol (30%) off, and orders only 16 of 21 clear pairs rightly, so it doesn't predict selectivities. Its 22 activation energies are 30 kJ/mol (51%) too low on average. No molecule tested an oxidation, fluoride's attack on Si, or any bond of Si or Ge but Si–O, and nothing tested HfO₂, ZrO₂, a low-k film or any III–V compound but AlN. In our own tests, three new searches in place of the one, with an earlier and less thorough way of following them up, moved 102 barriers by 4 kJ/mol (6%) on average, 13 of them by over 10, and by at most 26. Converging and vibrating the structures again in a triple-zeta basis on every atom moved 21 smaller cases' barriers by 1.2 kJ/mol (1.4%) on average, and by at most 4. The forces leave out the grid's response. Adding it, on a finer grid, moved 34 structures' free energies by 0.3 kJ/mol on average (0.4% of a typical barrier), and by at most 3.", "separate_reactants": {"about": "The zero of every level is the cluster alone at 1 mol/L, and the etchant together with its waters at 1 mol/L, each in the continuum. The etchant's waters are arranged as in a further search, for forms with fewer hydrogen bonds, whose softer vibrations lower the free energy. ", "cluster": {"centre": "Ge2", "centre's_charge": 1.73, "centre's_neighbours": [{"atoms": "Ge2–N5", "group": "NH(Ge), which leaves", "length_ang": 1.799, "bond_order": 0.89, "charge": -1.09, "hydrogen_bonds_accepted": 0}, {"atoms": "Ge2–O1", "group": "OH", "length_ang": 1.791, "bond_order": 0.75, "charge": -0.88, "hydrogen_bonds_accepted": 0, "angle_from_the_leaving_atom": 118}, {"atoms": "Ge2–O3", "group": "OH", "length_ang": 1.788, "bond_order": 0.75, "charge": -0.88, "hydrogen_bonds_accepted": 0, "angle_from_the_leaving_atom": 105}, {"atoms": "Ge2–O4", "group": "OH", "length_ang": 1.788, "bond_order": 0.75, "charge": -0.88, "hydrogen_bonds_accepted": 0, "angle_from_the_leaving_atom": 115}], "highest_filled_eV": -9.652, "lowest_empty_eV": 0.614}, "etchant_with_its_waters": {"molecules": "HF₂⁻ + 3 H₂O", "highest_filled_eV": -11.33, "imaginary_modes_counted_as_real_per_cm": ["52i"]}}, "mechanism": "associative: the centre takes a new group, and the bond breaks afterwards", "lowest_path_found": [{"point": "the reactants' complex", "molecules": "Ge₂H₈NO₃⁺ + 2 F⁻ + 3 H₂O", "free_energy_at_25_C_kJ_per_mol": {"ωB97M-V": 26.0, "PBE0-D3(BJ)": 17.2, "r²SCAN-D4": 7.8, "LC-ωPBE-D3(BJ)": 27.5, "ωB97M-V in C-PCM": 30.1}, "energy_without_thermal_terms_by_ωB97M-V_kJ_per_mol": -68.9, "centre": "Ge2", "centre's_charge": 1.73, "centre's_neighbours": [{"atoms": "Ge2–N5", "group": "NH₂(Ge), which leaves", "length_ang": 1.91, "bond_order": 0.64, "charge": -0.9, "hydrogen_bonds_accepted": 0}, {"atoms": "Ge2–O1", "group": "OH", "length_ang": 1.763, "bond_order": 0.82, "charge": -0.89, "hydrogen_bonds_accepted": 0, "angle_from_the_leaving_atom": 109}, {"atoms": "Ge2–O3", "group": "OH", "length_ang": 1.763, "bond_order": 0.82, "charge": -0.89, "hydrogen_bonds_accepted": 0, "angle_from_the_leaving_atom": 109}, {"atoms": "Ge2–O4", "group": "OH", "length_ang": 1.77, "bond_order": 0.81, "charge": -0.89, "hydrogen_bonds_accepted": 0, "angle_from_the_leaving_atom": 108}]}, {"point": "saddle 1", "what": "Between the two ends of its descents, Ge2–F8 forms.", "unstable_mode_per_cm": "117i", "that_mode_mostly_changes": ["Ge2–F8"], "free_energy_at_25_C_kJ_per_mol": {"ωB97M-V": 32.6, "PBE0-D3(BJ)": 33.9, "r²SCAN-D4": 19.1, "LC-ωPBE-D3(BJ)": 39.0, "ωB97M-V in C-PCM": 38.9}, "energy_without_thermal_terms_by_ωB97M-V_kJ_per_mol": -62.9, "centre": "Ge2", "centre's_charge": 1.72, "centre's_neighbours": [{"atoms": "Ge2–N5", "group": "NH₂(Ge), which leaves", "length_ang": 1.918, "bond_order": 0.62, "charge": -0.88, "hydrogen_bonds_accepted": 0}, {"atoms": "Ge2–O1", "group": "OH", "length_ang": 1.764, "bond_order": 0.82, "charge": -0.87, "hydrogen_bonds_accepted": 0, "angle_from_the_leaving_atom": 113}, {"atoms": "Ge2–O3", "group": "OH", "length_ang": 1.785, "bond_order": 0.75, "charge": -0.91, "hydrogen_bonds_accepted": 0, "angle_from_the_leaving_atom": 101}, {"atoms": "Ge2–O4", "group": "OH", "length_ang": 1.78, "bond_order": 0.78, "charge": -0.86, "hydrogen_bonds_accepted": 0, "angle_from_the_leaving_atom": 116}, {"atoms": "Ge2–F8", "group": "F", "length_ang": 2.478, "bond_order": 0.14, "charge": -0.7, "hydrogen_bonds_accepted": 2, "angle_from_the_leaving_atom": 74}]}, {"point": "intermediate 1", "what": "an adduct", "molecules": "Ge₂H₈NO₃F + F⁻ + 3 H₂O", "free_energy_at_25_C_kJ_per_mol": {"ωB97M-V": -13.8, "PBE0-D3(BJ)": -9.5, "r²SCAN-D4": -24.5, "LC-ωPBE-D3(BJ)": -6.7, "ωB97M-V in C-PCM": -5.7}, "energy_without_thermal_terms_by_ωB97M-V_kJ_per_mol": -108.8, "centre": "Ge2", "centre's_charge": 1.73, "centre's_neighbours": [{"atoms": "Ge2–N5", "group": "NH₂(Ge), which leaves", "length_ang": 2.025, "bond_order": 0.49, "charge": -0.87, "hydrogen_bonds_accepted": 0}, {"atoms": "Ge2–O1", "group": "OH", "length_ang": 1.787, "bond_order": 0.76, "charge": -0.9, "hydrogen_bonds_accepted": 0, "angle_from_the_leaving_atom": 96}, {"atoms": "Ge2–O3", "group": "OH", "length_ang": 1.807, "bond_order": 0.72, "charge": -0.89, "hydrogen_bonds_accepted": 0, "angle_from_the_leaving_atom": 88}, {"atoms": "Ge2–O4", "group": "OH", "length_ang": 1.815, "bond_order": 0.69, "charge": -0.85, "hydrogen_bonds_accepted": 1, "angle_from_the_leaving_atom": 87}, {"atoms": "Ge2–F7", "group": "F", "length_ang": 1.87, "bond_order": 0.48, "charge": -0.65, "hydrogen_bonds_accepted": 0, "angle_from_the_leaving_atom": 174}]}, {"point": "saddle 2", "what": "Between the two ends of its descents, Ge2–F8 forms.", "unstable_mode_per_cm": "112i", "that_mode_mostly_changes": ["Ge2–F8"], "free_energy_at_25_C_kJ_per_mol": {"ωB97M-V": 8.6, "PBE0-D3(BJ)": 22.4, "r²SCAN-D4": -0.3, "LC-ωPBE-D3(BJ)": 22.1, "ωB97M-V in C-PCM": 20.3}, "energy_without_thermal_terms_by_ωB97M-V_kJ_per_mol": -80.2, "centre": "Ge2", "centre's_charge": 1.7, "centre's_neighbours": [{"atoms": "Ge2–N5", "group": "NH₂(Ge), which leaves", "length_ang": 2.024, "bond_order": 0.49, "charge": -0.86, "hydrogen_bonds_accepted": 0}, {"atoms": "Ge2–O1", "group": "OH", "length_ang": 1.823, "bond_order": 0.68, "charge": -0.89, "hydrogen_bonds_accepted": 0, "angle_from_the_leaving_atom": 93}, {"atoms": "Ge2–O3", "group": "OH", "length_ang": 1.826, "bond_order": 0.69, "charge": -0.9, "hydrogen_bonds_accepted": 0, "angle_from_the_leaving_atom": 87}, {"atoms": "Ge2–O4", "group": "OH", "length_ang": 1.819, "bond_order": 0.68, "charge": -0.91, "hydrogen_bonds_accepted": 0, "angle_from_the_leaving_atom": 91}, {"atoms": "Ge2–F7", "group": "F", "length_ang": 1.89, "bond_order": 0.47, "charge": -0.63, "hydrogen_bonds_accepted": 1, "angle_from_the_leaving_atom": 173}, {"atoms": "Ge2–F8", "group": "F", "length_ang": 2.482, "bond_order": 0.14, "charge": -0.65, "hydrogen_bonds_accepted": 3, "angle_from_the_leaving_atom": 84}]}, {"point": "intermediate 2", "what": "an adduct", "molecules": "Ge₂H₈NO₃F₂⁻ + 3 H₂O", "free_energy_at_25_C_kJ_per_mol": {"ωB97M-V": -16.4, "PBE0-D3(BJ)": -3.9, "r²SCAN-D4": -26.9, "LC-ωPBE-D3(BJ)": -3.8, "ωB97M-V in C-PCM": -12.0}, "energy_without_thermal_terms_by_ωB97M-V_kJ_per_mol": -113.7, "centre": "Ge2", "centre's_charge": 1.72, "centre's_neighbours": [{"atoms": "Ge2–N5", "group": "NH₂(Ge), which leaves", "length_ang": 2.066, "bond_order": 0.44, "charge": -0.85, "hydrogen_bonds_accepted": 0}, {"atoms": "Ge2–O1", "group": "OH", "length_ang": 1.878, "bond_order": 0.59, "charge": -0.87, "hydrogen_bonds_accepted": 1, "angle_from_the_leaving_atom": 89}, {"atoms": "Ge2–O3", "group": "OH", "length_ang": 1.887, "bond_order": 0.58, "charge": -0.88, "hydrogen_bonds_accepted": 1, "angle_from_the_leaving_atom": 90}, {"atoms": "Ge2–O4", "group": "OH", "length_ang": 1.869, "bond_order": 0.59, "charge": -0.89, "hydrogen_bonds_accepted": 1, "angle_from_the_leaving_atom": 90}, {"atoms": "Ge2–F7", "group": "F", "length_ang": 1.862, "bond_order": 0.49, "charge": -0.66, "hydrogen_bonds_accepted": 0, "angle_from_the_leaving_atom": 176}, {"atoms": "Ge2–F8", "group": "F", "length_ang": 1.878, "bond_order": 0.46, "charge": -0.64, "hydrogen_bonds_accepted": 0, "angle_from_the_leaving_atom": 88}]}, {"point": "saddle 3", "what": "Between the two ends of its descents, Ge2–N5 breaks.", "unstable_mode_per_cm": "141i", "that_mode_mostly_changes": ["Ge2–N5"], "free_energy_at_25_C_kJ_per_mol": {"ωB97M-V": 15.4, "PBE0-D3(BJ)": 29.4, "r²SCAN-D4": 7.2, "LC-ωPBE-D3(BJ)": 33.0, "ωB97M-V in C-PCM": 13.8}, "energy_without_thermal_terms_by_ωB97M-V_kJ_per_mol": -73.8, "centre": "Ge2", "centre's_charge": 1.76, "centre's_neighbours": [{"atoms": "Ge2–N5", "group": "NH₂(Ge), which leaves", "length_ang": 2.866, "bond_order": 0.1, "charge": -0.94, "hydrogen_bonds_accepted": 0}, {"atoms": "Ge2–O1", "group": "OH", "length_ang": 1.806, "bond_order": 0.71, "charge": -0.9, "hydrogen_bonds_accepted": 0, "angle_from_the_leaving_atom": 177}, {"atoms": "Ge2–O3", "group": "OH", "length_ang": 1.812, "bond_order": 0.71, "charge": -0.89, "hydrogen_bonds_accepted": 0, "angle_from_the_leaving_atom": 73}, {"atoms": "Ge2–O4", "group": "OH", "length_ang": 1.835, "bond_order": 0.65, "charge": -0.81, "hydrogen_bonds_accepted": 2, "angle_from_the_leaving_atom": 75}, {"atoms": "Ge2–F7", "group": "F", "length_ang": 1.874, "bond_order": 0.46, "charge": -0.62, "hydrogen_bonds_accepted": 1, "angle_from_the_leaving_atom": 86}, {"atoms": "Ge2–F8", "group": "F", "length_ang": 1.855, "bond_order": 0.49, "charge": -0.65, "hydrogen_bonds_accepted": 0, "angle_from_the_leaving_atom": 87}]}, {"point": "the products' complex", "molecules": "GeH₄O₄F⁻ + GeH₆N⁺ + F⁻ + 2 H₂O", "free_energy_at_25_C_kJ_per_mol": {"ωB97M-V": -18.2, "PBE0-D3(BJ)": -13.3, "r²SCAN-D4": -31.2, "LC-ωPBE-D3(BJ)": -11.1, "ωB97M-V in C-PCM": -8.7}, "energy_without_thermal_terms_by_ωB97M-V_kJ_per_mol": -109.8, "centre": "Ge2", "centre's_charge": 1.74, "centre's_neighbours": [{"atoms": "Ge2–N5", "group": "NH₃(Ge), which leaves", "length_ang": 3.856, "bond_order": 0, "charge": -0.75, "hydrogen_bonds_accepted": 0}, {"atoms": "Ge2–O1", "group": "OH", "length_ang": 1.826, "bond_order": 0.67, "charge": -0.87, "hydrogen_bonds_accepted": 1}, {"atoms": "Ge2–O3", "group": "OH", "length_ang": 1.809, "bond_order": 0.72, "charge": -0.9, "hydrogen_bonds_accepted": 0}, {"atoms": "Ge2–O4", "group": "OH", "length_ang": 1.831, "bond_order": 0.66, "charge": -0.95, "hydrogen_bonds_accepted": 0}, {"atoms": "Ge2–F7", "group": "F", "length_ang": 1.923, "bond_order": 0.43, "charge": -0.68, "hydrogen_bonds_accepted": 0}, {"atoms": "Ge2–O10", "group": "OH", "length_ang": 1.821, "bond_order": 0.68, "charge": -0.86, "hydrogen_bonds_accepted": 1}]}], "barrier": {"at_25_C_kJ_per_mol": {"ωB97M-V": 32.6, "PBE0-D3(BJ)": 38.9, "r²SCAN-D4": 34.1, "LC-ωPBE-D3(BJ)": 39.7, "ωB97M-V in C-PCM": 38.9}, "range_over_the_methods_kJ_per_mol": 7.1, "that_range_as_percent_of_ωB97M-V's_barrier": 22, "by_ωB97M-V_it_runs": "from the separate reactants to saddle 1", "its_parts_by_ωB97M-V_kJ_per_mol": {"energy_in_a_vacuum": -84.7, "the_continuum": 21.7, "zero_point_energy": 25.5, "thermal_enthalpy": -10.4, "minus_T_times_entropy": 80.5}, "the_same_rise_by_the_structures'_B3LYP-D4_kJ_per_mol": 29.2}, "rates": [{"celsius": 25, "barrier_by_ωB97M-V_kJ_per_mol": 32.6, "log10_of_the_rate_per_second_with_1_mol_per_L_of_etchant": {"ωB97M-V": 7.1, "PBE0-D3(BJ)": 6.0, "r²SCAN-D4": 6.8, "LC-ωPBE-D3(BJ)": 5.8, "ωB97M-V in C-PCM": 6.0}, "log10_of_the_dilute_rate_constant_from_the_separate_reactants_by_ωB97M-V_L_per_mol_s": 7.1}, {"celsius": 80, "barrier_by_ωB97M-V_kJ_per_mol": 46.6, "log10_of_the_rate_per_second_with_1_mol_per_L_of_etchant": {"ωB97M-V": 6.0, "PBE0-D3(BJ)": 5.8, "r²SCAN-D4": 7.9, "LC-ωPBE-D3(BJ)": 5.0, "ωB97M-V in C-PCM": 5.0}}], "another_path": {"mechanism": "associative: the centre takes a new group, and the bond breaks afterwards", "points": ["the reactants' complex", "saddle 1", "intermediate 1", {"point": "saddle 4", "what": "Between the two ends of its descents, Ge2–N5 breaks.", "unstable_mode_per_cm": "120i", "that_mode_mostly_changes": ["Ge2–N5"], "free_energy_at_25_C_kJ_per_mol": {"ωB97M-V": 20.9, "PBE0-D3(BJ)": 19.5, "r²SCAN-D4": 5.5, "LC-ωPBE-D3(BJ)": 28.8, "ωB97M-V in C-PCM": 19.1}, "energy_without_thermal_terms_by_ωB97M-V_kJ_per_mol": -67.9, "centre": "Ge2", "centre's_charge": 1.8, "centre's_neighbours": [{"atoms": "Ge2–N5", "group": "NH₂(Ge), which leaves", "length_ang": 2.96, "bond_order": 0.07, "charge": -0.94, "hydrogen_bonds_accepted": 1}, {"atoms": "Ge2–O1", "group": "OH", "length_ang": 1.759, "bond_order": 0.81, "charge": -0.9, "hydrogen_bonds_accepted": 0, "angle_from_the_leaving_atom": 82}, {"atoms": "Ge2–O3", "group": "OH", "length_ang": 1.752, "bond_order": 0.83, "charge": -0.91, "hydrogen_bonds_accepted": 0, "angle_from_the_leaving_atom": 83}, {"atoms": "Ge2–O4", "group": "OH", "length_ang": 1.775, "bond_order": 0.77, "charge": -0.88, "hydrogen_bonds_accepted": 0, "angle_from_the_leaving_atom": 70}, {"atoms": "Ge2–F7", "group": "F", "length_ang": 1.779, "bond_order": 0.59, "charge": -0.6, "hydrogen_bonds_accepted": 0, "angle_from_the_leaving_atom": 168}], "other_imaginary_modes_counted_as_real_per_cm": ["12i"]}, "the products' complex"], "barrier_at_25_C_kJ_per_mol": {"ωB97M-V": 37.3, "PBE0-D3(BJ)": 33.9, "r²SCAN-D4": 32.4, "LC-ωPBE-D3(BJ)": 39.0, "ωB97M-V in C-PCM": 38.9}}, "net_reaction": {"about": "That bond's reaction with the neutral reagent, between separate molecules in the continuum with no explicit water, each at 1 mol/L but for water, which is pure. Against eight measured equilibria, ωB97M-V's net reactions are 28 kJ/mol (109%) too favourable for the four in which HF replaces a borate's OH, and 6 (47%) off on average for the rest. Against the NBS tables (Wagman et al., J. Phys. Chem. Ref. Data 11, Suppl. 2, 1982), ωB97M-V in SMD hydrates a lone HF 14 kJ/mol (43%) too weakly, and a water 4 kJ/mol (16%) too strongly, which by itself makes the side with HF too high.", "smiles": "F + [OH][Ge]([OH])([OH])[NH][GeH3] >> [NH2][GeH3] + [OH][Ge]([OH])([OH])[F]", "free_energy_at_25_C_kJ_per_mol": {"ωB97M-V": -36.4, "PBE0-D3(BJ)": -34.4, "r²SCAN-D4": -42.7, "LC-ωPBE-D3(BJ)": -32.5, "CCSD(T)": -31.4, "ωB97M-V in C-PCM": -36.1}, "energy_without_thermal_terms_by_ωB97M-V_kJ_per_mol": -31.1}, "starts_in_the_search": 9212, "series": ["Ge(OH)₃ bound to a bridge or a halogen, in which what changes is the group that leaves", "Ge(OH)₃–NHGeH₃ with each etchant"], "structures_ang": {"the separate cluster": ["O -1.308 0.657 2.060", "Ge -0.188 0.834 0.674", "O -1.070 1.335 -0.799", "O 0.800 2.167 1.340", "N 0.746 -0.618 0.169", "Ge 0.477 -1.714 -1.323", "H -1.903 -0.102 1.950", "H -1.661 2.088 -0.641", "H 1.546 2.388 0.760", "H 1.290 -1.045 0.919", "H 1.570 -2.789 -1.235", "H 0.629 -0.851 -2.586", "H -0.927 -2.350 -1.288"], "the reactants' complex": ["O -2.033 -1.421 1.030", "Ge -0.869 -1.002 -0.226", "O -0.263 -2.518 -0.892", "O -1.595 0.019 -1.476", "N 0.584 -0.048 0.564", "Ge 1.641 -0.863 1.978", "F 1.909 0.765 -1.617", "F -0.572 2.301 1.115", "O 1.715 -1.644 -2.523", "O -0.225 2.353 -1.522", "O -2.574 1.005 2.103", "H -2.329 -0.579 1.478", "H 0.463 -2.306 -1.543", "H -1.147 0.908 -1.559", "H 0.183 0.871 0.908", "H 2.239 -2.125 1.357", "H 2.679 0.206 2.322", "H 0.651 -1.146 3.108", "H -3.389 1.390 1.749", "H 1.440 -1.600 -3.451", "H 1.805 -0.688 -2.228", "H 0.634 1.865 -1.618", "H 1.222 0.232 -0.235", "H -0.339 2.465 -0.543", "H -1.829 1.560 1.719"], "saddle 1": ["O -1.971 -1.116 1.254", "Ge -0.850 -0.722 -0.051", "O -0.329 -2.352 -0.560", "O -1.491 -0.037 -1.564", "N 0.802 0.014 0.587", "Ge 1.969 -1.111 1.670", "F 1.983 0.728 -1.651", "F -1.325 1.663 0.424", "O 1.640 -1.737 -2.392", "O 0.396 2.875 -1.304", "O -3.044 1.216 2.252", "H -2.421 -0.329 1.653", "H 0.371 -2.257 -1.255", "H -1.724 0.889 -1.368", "H 0.558 0.874 1.093", "H 2.670 -2.024 0.667", "H 2.907 -0.111 2.351", "H 1.045 -1.848 2.640", "H -3.940 1.390 1.926", "H 1.303 -1.744 -3.300", "H 1.787 -0.771 -2.173", "H 0.999 2.118 -1.501", "H 1.343 0.326 -0.281", "H -0.250 2.504 -0.662", "H -2.430 1.563 1.544"], "intermediate 1": ["O -1.805 -0.019 -1.830", "Ge -1.746 0.954 -0.333", "O -1.502 2.740 -0.466", "O -1.961 0.135 1.273", "N 0.251 0.790 -0.039", "Ge 0.971 1.349 1.669", "F -3.597 1.198 -0.436", "F 1.253 -1.837 -0.360", "O -0.723 -2.413 1.315", "O 3.656 -1.111 0.365", "O 0.492 -1.232 -2.743", "H -0.946 -0.412 -2.126", "H -2.359 3.177 -0.590", "H -2.904 0.082 1.494", "H 0.715 1.332 -0.776", "H 0.122 2.530 2.140", "H 0.868 0.124 2.576", "H 2.425 1.747 1.382", "H 0.560 -0.193 -0.180", "H 0.030 -2.247 0.697", "H -1.188 -1.551 1.349", "H 3.580 -0.180 0.621", "H 2.735 -1.375 0.097", "H 0.239 -2.026 -3.236", "H 0.832 -1.562 -1.863"], "saddle 2": ["O -0.625 -1.718 -0.325", "Ge 0.759 -0.707 -0.947", "O 2.112 0.505 -0.768", "O 0.755 -1.193 -2.699", "N -0.443 0.873 -1.340", "Ge -2.345 0.582 -1.494", "F 1.985 -2.041 -0.411", "F 0.411 -0.026 1.415", "O 0.085 2.549 1.138", "O -1.835 -0.145 2.821", "O 2.427 -1.497 2.303", "H -0.735 -1.508 0.615", "H 2.903 0.047 -0.445", "H 1.295 -1.986 -2.833", "H -0.285 1.586 -0.609", "H -2.533 -0.586 -2.461", "H -2.898 1.898 -2.061", "H -2.855 0.309 -0.079", "H -0.996 -0.095 2.301", "H 0.291 1.599 1.336", "H 0.948 2.973 1.020", "H -2.527 0.084 2.183", "H -0.102 1.296 -2.211", "H 1.676 -0.882 2.123", "H 2.532 -1.916 1.428"], "intermediate 2": ["O -0.942 -1.509 1.191", "Ge 0.726 -0.659 1.041", "O 2.376 0.242 0.880", "O 1.125 -1.742 -0.428", "N -0.141 0.737 -0.212", "Ge -1.242 2.117 0.545", "F 1.471 -1.845 2.268", "F 0.275 0.459 2.481", "O 2.609 1.797 -1.290", "O -0.739 -1.964 -2.432", "O -2.865 -1.306 -0.660", "H -1.317 -1.310 2.060", "H 2.551 0.743 1.690", "H 2.024 -1.555 -0.736", "H 0.611 1.181 -0.756", "H -1.901 2.821 -0.653", "H -0.308 3.059 1.305", "H -2.283 1.429 1.428", "H -0.030 -1.894 -1.746", "H 2.926 1.233 -2.011", "H 2.617 1.211 -0.485", "H -1.554 -1.743 -1.934", "H -0.700 0.216 -0.894", "H -3.108 -0.369 -0.716", "H -2.181 -1.349 0.066"], "saddle 3": ["O 1.526 0.270 2.610", "Ge 0.717 -0.557 1.223", "O 0.284 -2.197 1.862", "O 0.682 0.629 -0.176", "N -0.574 -1.974 -0.908", "Ge 0.649 -2.372 -2.277", "F -0.993 0.082 1.647", "F 2.324 -1.189 0.545", "O -2.121 2.502 1.039", "O -1.623 1.262 -1.577", "O 0.540 3.297 0.502", "H 0.872 0.739 3.150", "H -1.205 -2.766 -0.757", "H 1.436 0.443 -0.759", "H -1.167 -1.181 -1.164", "H 1.533 -3.517 -1.756", "H -0.065 -2.809 -3.575", "H 1.473 -1.102 -2.534", "H -2.049 1.754 -0.849", "H -1.819 1.613 1.321", "H -0.116 -2.673 1.116", "H -0.772 0.991 -1.163", "H -1.271 2.971 0.896", "H 1.062 3.439 1.306", "H 0.677 2.345 0.277"], "the products' complex": ["O -0.816 1.699 -0.717", "Ge -1.863 0.913 0.556", "O -3.664 1.040 0.434", "O -1.910 -0.709 -0.291", "N 1.601 0.271 -1.010", "Ge 2.801 0.793 0.429", "F -1.877 2.623 1.436", "F 0.442 -2.094 -0.639", "O 0.658 -1.919 2.000", "O -1.085 0.255 2.065", "O -0.336 -2.600 -3.087", "H -0.657 2.623 -0.467", "H -3.947 1.877 0.833", "H -1.036 -1.151 -0.364", "H 0.760 0.890 -1.018", "H 1.878 1.070 1.612", "H 3.727 -0.407 0.622", "H 3.513 2.040 -0.101", "H 1.231 -0.710 -0.881", "H 0.630 -2.070 1.024", "H 0.064 -1.145 2.112", "H -0.922 0.980 2.688", "H 2.059 0.327 -1.925", "H -1.205 -2.177 -3.156", "H -0.046 -2.419 -2.154"], "saddle 4": ["O -0.273 -2.818 0.294", "Ge 1.142 -2.377 -0.653", "O 0.940 -1.268 -1.994", "O 2.632 -2.160 0.287", "N 0.955 0.096 0.963", "Ge 1.831 1.682 0.473", "F 1.573 -3.909 -1.450", "F -1.146 0.140 -2.032", "O -2.334 1.137 1.589", "O -1.616 2.349 -0.761", "O -2.294 -1.143 -0.068", "H -1.039 -2.172 0.191", "H 0.095 -0.701 -1.976", "H 2.473 -1.323 0.770", "H -0.015 0.107 0.642", "H 1.826 1.736 -1.062", "H 3.264 1.572 1.022", "H 1.137 2.934 1.050", "H 0.915 -0.005 1.981", "H -2.028 1.660 0.805", "H -1.581 1.140 2.199", "H -1.376 1.536 -1.290", "H -0.815 2.894 -0.743", "H -1.925 -0.664 -0.859", "H -2.343 -0.442 0.621"]}, "run_times": ["search by a learned potential (OrbMol-v2) plus a model of solvation (25 atoms): 612 s on 32 vCPUs (Intel Xeon).", "convergence of saddles, with the descents to their ends, by B3LYP-D4 in C-PCM water, in PySCF, 4 runs (25 atoms): 581 to 833 s each on 8 vCPUs (AMD EPYC).", "relaxation of the lowest candidates by B3LYP-D4 in C-PCM water, in PySCF, 4 runs (25 atoms): 427 to 624 s each on 8 vCPUs (AMD EPYC, Intel Xeon).", "vibrations by B3LYP-D4 in C-PCM water, in PySCF, 9 runs (13 to 25 atoms): 156 to 1,465 s each on 16 vCPUs (AMD EPYC, Intel Xeon).", "def2-TZVPD single points in PySCF, in four functionals in SMD water, and in ωB97M-V also in C-PCM and a vacuum, 13 runs (2 to 25 atoms): 11 to 1,539 s each on 4 vCPUs (AMD EPYC, Intel Xeon).", "search by a learned potential (OrbMol-v2) plus a model of solvation, 2 runs (12 to 13 atoms): 124 to 333 s each on 16 vCPUs (AMD EPYC).", "relaxation of the lowest candidates by B3LYP-D4 in C-PCM water, in PySCF, 5 runs (2 to 13 atoms): 12 to 240 s each on 4 vCPUs (AMD EPYC).", "vibrations by B3LYP-D4 in C-PCM water, in PySCF, 4 runs (2 to 12 atoms): 7 to 189 s each on 4 vCPUs (AMD EPYC, Intel Xeon).", "search by a learned potential (OrbMol-v2) plus a model of solvation, 3 runs (2 to 8 atoms): 11 to 182 s each on 4 vCPUs (AMD EPYC, Intel Xeon)."]}